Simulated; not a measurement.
{"formula": "TlLaZnSe3", "space_group": "Cmcm", "property": "effective masses", "method": {"name": "r²SCAN+rVV10 without spin–orbit coupling or phonons, as the bare bands' conductivity masses, averaged over each edge's carriers at 300 K", "program": "The DFT code and BoltzTraP2 26.3.1", "known_error": "In our tests against HSE06 with spin–orbit coupling, r²SCAN's mean masses were 8% off for the electrons of 12 semiconductors and 13% off for the holes of nine, which were mostly too light."}, "notes": ["A carrier's mass is the harmonic mean over directions.", "The distance to the next band is the least at one k-point, among the states within 0.1 eV of the edge.", "Spin–orbit coupling on its heavy atoms can change the masses markedly.", "Coordinates of k are in the reciprocal axes of the conventional cell.", "The remaining notes are on the crystal's structure and ground state.", "The gap in r²SCAN+rVV10 is typically 20 to 30% too narrow, by our tests."], "values": {"electron_mass_mₑ": 0.4, "electron_masses_by_direction_mₑ": {"along a": 0.24, "along b": 0.54, "along c": 0.72}, "electron_density_of_states_mass_mₑ": 0.69, "effective_density_of_conduction_states_at_300_K_per_cm3": 1.4e+19, "conduction_bottom_at": "near k = (0, 0.44, 0)", "distance_to_the_next_conduction_band_eV": 0.16, "hole_mass_mₑ": 0.69, "hole_masses_by_direction_mₑ": {"along a": 0.51, "along b": 0.65, "along c": 1.2}, "hole_density_of_states_mass_mₑ": 1.1, "effective_density_of_valence_states_at_300_K_per_cm3": 2.8e+19, "valence_top_at": "near k = (0, 0.63, 0)", "distance_to_the_next_valence_band_eV": 0.34}, "structure": {"cell": {"a": 4.253, "b": 14.16, "c": 11.435}, "sites": [["Tl", "4c", 0, 0.2511, 0.25], ["La", "4a", 0, 0, 0], ["Zn", "4c", 0, 0.5394, 0.25], ["Se", "4c", 0, 0.9352, 0.25], ["Se", "8f", 0, 0.3641, 0.5739]], "relaxed_in": "r²SCAN+rVV10", "starting_structure": "a calculated one from the Open Quantum Materials Database"}, "ground_state": {"method": "r²SCAN+rVV10", "program": "dft", "energy_above_hull_meV_per_atom": 42, "magnetic_order": "none"}, "run_times": {"this_property": ["r²SCAN+rVV10 single point with band energies, 6 runs (12 atoms, 24 k-points): from 4 s (bands at 40 k-points) to 34 s (bands at 320 k-points) on 16 vCPUs, summing to 2.0 min.", "r²SCAN+rVV10 single point with band energies (12 atoms, 24 k-points, bands at 2 k-points): 17 s on 4 vCPUs (Intel Xeon).", "BoltzTraP2, band interpolation and Boltzmann transport (12 atoms, 6 bands, 418 irreducible k-points): 25 s on 4 vCPUs (AMD EPYC).", "Together these used 34 vCPU-minutes."]}}